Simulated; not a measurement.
{"formula": "C2H6K3O8P", "space_group": "P-1", "property": "refractive index and optical absorption", "method": {"name": "r²SCAN+rVV10 by independent particles, moved to HSE06's gap, without excitons, local fields, phonons or spin–orbit coupling", "program": "dft", "known_error": "In our tests on 54 crystals with direct gaps over 1.2 eV, it missed the refractive index measured below the gap by 3% on average, while Abbe numbers were about a quarter too high, and absorption near the edge was often only half the measured."}, "notes": ["The onsets share the error of HSE06's gap. In our tests on 19 crystals other than halides to which it gave over 6 eV, HSE06 missed the measured gap, mostly an edge of absorption, by 0.65 eV on average, and was usually too narrow.", "The remaining notes are on the crystal's structure and ground state.", "The gap in r²SCAN+rVV10 is typically 20 to 30% too narrow, by our tests."], "values": {"refractive_index_at_long_wavelengths": 1.52, "electronic_permittivity": 2.3, "refractive_index_at_589_nm": 1.53, "refractive_index_at_589_nm_by_polarisation": {"at 4° from b": 1.49, "at 39° from c": 1.52, "at 50° from a": 1.56}, "birefringence_at_long_wavelengths": 0.071, "birefringence_at_589_nm": 0.075, "abbe_number": 74, "onset_of_direct_absorption_at_1_per_μm_eV": 7.0, "onset_above_band_gap_eV": 0.34, "onset_of_direct_absorption_at_10_per_μm_eV": 7.83, "direct_absorption_at_589_nm_per_μm": 0, "efficiency_of_an_ideal_solar_cell_0.5_μm_thick_by_direct_absorption_percent": 0.0}, "structure": {"cell": {"a": 7.179, "b": 7.369, "c": 9.238, "alpha": 86.38, "beta": 79.73, "gamma": 81.03}, "sites": [["K", "2i", 0.0545, 0.1338, 0.1643], ["K", "2i", 0.2937, 0.4645, 0.7727], ["K", "2i", 0.4179, 0.9995, 0.794], ["H", "2i", 0.0565, 0.8789, 0.4227], ["H", "2i", 0.1119, 0.6383, 0.4291], ["H", "2i", 0.227, 0.3333, 0.325], ["H", "2i", 0.3093, 0.3494, 0.0725], ["H", "2i", 0.3467, 0.2299, 0.4411], ["H", "2i", 0.4735, 0.7219, 0.9885], ["C", "2i", 0.1734, 0.7653, 0.3967], ["C", "2i", 0.3234, 0.7744, 0.4926], ["P", "2i", 0.1282, 0.6881, 0.1341], ["O", "2i", 0.0673, 0.1957, 0.8472], ["O", "2i", 0.1205, 0.4867, 0.1806], ["O", "2i", 0.2475, 0.7164, 0.983], ["O", "2i", 0.2519, 0.768, 0.2436], ["O", "2i", 0.2593, 0.7916, 0.6275], ["O", "2i", 0.2658, 0.2127, 0.3689], ["O", "2i", 0.3941, 0.2532, 0.0132], ["O", "2i", 0.4973, 0.7589, 0.4339]], "relaxed_in": "r²SCAN+rVV10", "starting_structure": "a measured one from the Crystallography Open Database"}, "ground_state": {"method": "r²SCAN+rVV10", "program": "dft", "energy_above_hull_meV_per_atom": 66, "magnetic_order": "none"}, "notes_on_the_results": {"notes": ["Every transition is moved up by 1.26 eV, which makes the least direct gap 6.67 eV, as in HSE06. That is also its band gap, to within 0.02 eV.", "The transition across r²SCAN+rVV10's least direct gap, at Γ, is forbidden or nearly so: its Kane energy 2|p|²/m is under 0.01 eV. The first transition at that point whose mean Kane energy is 1 eV or more lies 1.51 eV higher.", "Direct absorption that is under 1 per μm, but can still matter in a thick piece, begins at the least direct gap of 6.67 eV.", "Some polarisation reaches 1 per μm at 6.82 eV, and at 7.15 eV all of them do, a spread of 0.33 eV. The first polarisation lies nearly perpendicular to the bc plane and the last at 27° from b, 78° apart.", "Up to 14 eV, the mean ε₂, smoothed, has peaks of 1.4 at 8.1 eV and 2.1 at 11.0 eV."]}, "run_times": {"this_property": ["HSE06 single point with band energies (40 atoms, 12 k-points, bands at 6 k-points): 32 s on 16 vCPUs (AMD EPYC).", "r²SCAN+rVV10 single point with independent-particle optics, 2 runs (40 atoms, 40 k-points): 28 s (1 k-point for the optics, 70 empty bands) and 5.6 min (108 empty bands) on 16 vCPUs (AMD EPYC).", "Together these used 1.8 vCPU-hours."]}}